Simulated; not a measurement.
{"pair": "Al–Cd", "atomic_numbers": [13, 48], "series": ["Short-range repulsion between Al and another atom", "Short-range repulsion between Cd and another atom"], "about": "The energy of two neutral atoms as they're pushed together, over that of the separate atoms in the same method. It sets how an ion scatters and slows in plasma etching, sputtering and implantation. Each value is that of the lowest electronic state found with the nuclei at rest. A real collision can be too fast to stay in that state, and can eject electrons, and in a solid the neighbours change the last few eV.", "method": "All-electron calculations in PySCF, spin-unrestricted, with scalar relativity (spin-free X2C), Gaussian nuclei, density fitting and no spin–orbit coupling. The basis is Dyall's uncontracted all-electron triple-zeta one, to which we added even-tempered diffuse functions, and d and f functions in its gaps. It has no counterpoise correction. Of the functionals, r²SCAN is the main one, and only ωB97M-V has a term for dispersion.", "search": "At each distance r²SCAN searched the spins and the numbers of filled σ, π, δ and φ orbitals, in the like double-zeta basis, with real orbitals and the symmetry C2v. It moved one electron at a time, tried the neighbouring distances' configurations and orbitals, and tried opposite spins on the two atoms. The other methods ranked up to twelve of its configurations within 2 eV of its lowest, in that basis. Its own lowest few and each of theirs were then run in the triple-zeta basis, where each method gives its lowest. They all start from r²SCAN's orbitals, so they can miss a state that it puts higher or lacks, as where Hartree–Fock would part the two spins further, or slide into another of the same symmetry. No solution's stability was tested, so one may be a saddle point, and too high. For each free atom, up to eight within 2 eV were run in every method. A d-block atom was also run from every high-spin filling of its s and d orbitals, and of their hybrids. Under about 100 eV, Hartree–Fock then made a like search of its own for the pair, and gives the lower of its two results. MP2 and CCSD(T) weren't run on that search's states.", "correlated_methods": "CCSD(T) is unrestricted MP2 in the triple-zeta basis, plus the difference between CCSD(T) and MP2 in the double-zeta one, without its highest empty orbitals. For the pair it's the lowest over the configurations that are lowest in r²SCAN, ωB97M-V or MP2. A run with an amplitude over 0.6 has broken down, and isn't counted, for the pair or for an atom. CCSD(T) also needs the same Hartree–Fock determinant in both bases. So under 100 eV it isn't given where a jump in the difference between their MP2 correlation energies suggests otherwise, as at about 0.2% of points. MP2 and CCSD(T) correlate the outer 31 of the 61 electrons, and are given only at distances where a gap still lies between those and the rest. In MP2 tests of four heavy pairs that freeze shallow shells, that raised the repulsion by up to 4% at 20 to 110 eV, and by up to 16% at a few eV.", "formulas": "ZBL, Kr–C and Molière aren't calculations of this pair. They're the general screened Coulomb formulas that simulators of sputtering and implantation use, with the last two on Firsov's screening length, as in SDTrimSP's manual (Mutzke et al., report IPP 2019-02).", "numerical_checks": "A sample of 89 pairs was searched again, about twice as widely. Atoms with open d shells are the hardest to search, and there is one such atom in 39 of those pairs, and two in 14. Of the sample's 1845 distances, the second search was over 0.05 eV lower at 5 (at worst by 0.08 eV, for Mg–La at 2.2 Å, or 4% of its energy of 2.11 eV), and the first at 4 (at worst by 0.12 eV, for Br–Zr at 2 Å, or 7.1% of its energy of -1.67 eV). At 24 test geometries of 12 pairs, a much finer grid, exact integrals on the same density, and dropping fewer nearly dependent functions each moved r²SCAN's repulsion by at most 0.004 eV, and at most 0.7%.", "lab_check": "This sort of pair hasn't been checked against measurements, which we have only for pairs of noble gases. Pairs of noble gases missed our check against 26 curves of 14 pairs, which were fitted to the scattering of fast beams between 1954 and 1974, and mostly come from one review (Leonas, Sov. Phys. Usp. 15, 266 (1973)). At the middles of those curves, from 0.4 to 78 eV, r²SCAN's closest approach is off by a mean 5.4% (the mark was 5%, the signed mean is +3.7% and the worst 13%), CCSD(T)'s by 5.4% and the ZBL formula's by 9.7%. In its changes between pairs, of a mean 0.61 Å, r²SCAN is off by 21% (the mark was a third), with the right sign in 219 of the 222 over 0.1 Å.", "free_atoms_in_r²SCAN": {"Al": {"spin": 1, "highest_filled_level_eV": -3.33}, "Cd": {"spin": 0, "highest_filled_level_eV": -5.84}}, "energies_eV": [{"distance_Å": 0.2, "r²SCAN": 11140.5, "LDA": 11122.0, "PBE0": 11137.0, "ωB97M-V": 11141.4, "Hartree–Fock": 11150.9, "MP2": 11146.3, "CCSD(T)": 11147.0, "ZBL": 11136.6, "Kr–C": 10910.0, "Molière": 10605.5}, {"distance_Å": 0.25, "r²SCAN": 6845.9, "LDA": 6830.5, "PBE0": 6843.3, "ωB97M-V": 6846.8, "Hartree–Fock": 6854.3, "MP2": 6849.6, "CCSD(T)": 6850.2, "ZBL": 6867.6, "Kr–C": 6779.9, "Molière": 6740.0}, {"distance_Å": 0.3, "r²SCAN": 4527.8, "LDA": 4513.9, "PBE0": 4525.6, "ωB97M-V": 4528.6, "Hartree–Fock": 4535.9, "MP2": 4530.5, "CCSD(T)": 4531.3, "ZBL": 4482.5, "Kr–C": 4458.9, "Molière": 4575.1}, {"distance_Å": 0.35, "r²SCAN": 3158.6, "LDA": 3146.5, "PBE0": 3157.0, "ωB97M-V": 3159.5, "Hartree–Fock": 3167.1, "MP2": 3161.6, "CCSD(T)": 3162.4, "ZBL": 3051.6, "Kr–C": 3052.6, "Molière": 3250.8}, {"distance_Å": 0.4, "r²SCAN": 2242.1, "LDA": 2232.4, "PBE0": 2240.7, "ωB97M-V": 2242.8, "Hartree–Fock": 2248.1, "MP2": 2244.0, "CCSD(T)": 2244.4, "ZBL": 2147.1, "Kr–C": 2154.6, "Molière": 2386.1}, {"distance_Å": 0.45, "r²SCAN": 1609.2, "LDA": 1601.4, "PBE0": 1608.2, "ωB97M-V": 1609.7, "Hartree–Fock": 1613.6, "MP2": 1610.1, "CCSD(T)": 1610.5, "ZBL": 1551.4, "Kr–C": 1558.3, "Molière": 1793.2}, {"distance_Å": 0.5, "r²SCAN": 1180.5, "LDA": 1173.8, "PBE0": 1179.7, "ωB97M-V": 1180.9, "Hartree–Fock": 1184.3, "MP2": 1181.0, "CCSD(T)": 1181.4, "ZBL": 1145.6, "Kr–C": 1150.1, "Molière": 1371.4}, {"distance_Å": 0.6, "r²SCAN": 677.3, "LDA": 672.1, "PBE0": 676.8, "ωB97M-V": 677.8, "Hartree–Fock": 680.7, "MP2": 677.8, "CCSD(T)": 678.1, "ZBL": 657.7, "Kr–C": 657.8, "Molière": 832.4}, {"distance_Å": 0.7, "r²SCAN": 416.7, "LDA": 412.5, "PBE0": 416.4, "ωB97M-V": 417.2, "Hartree–Fock": 419.7, "MP2": 417.2, "CCSD(T)": 417.5, "ZBL": 397.7, "Kr–C": 396.0, "Molière": 522.6}, {"distance_Å": 0.8, "r²SCAN": 267.5, "LDA": 264.2, "PBE0": 267.5, "ωB97M-V": 268.4, "Hartree–Fock": 270.5, "MP2": 268.2, "CCSD(T)": 268.7, "ZBL": 250.0, "Kr–C": 247.8, "Molière": 335.6}, {"distance_Å": 0.9, "r²SCAN": 168.1, "LDA": 165.5, "PBE0": 168.2, "ωB97M-V": 168.9, "Hartree–Fock": 170.9, "MP2": 168.4, "CCSD(T)": 168.9, "ZBL": 161.9, "Kr–C": 159.7, "Molière": 219.2}, {"distance_Å": 1.0, "r²SCAN": 104.9, "LDA": 103.1, "PBE0": 105.2, "ωB97M-V": 105.7, "Hartree–Fock": 106.9, "MP2": 105.0, "CCSD(T)": 105.6, "ZBL": 107.4, "Kr–C": 105.3, "Molière": 145.0}, {"distance_Å": 1.1, "r²SCAN": 66.65, "LDA": 65.4, "PBE0": 67.02, "ωB97M-V": 67.42, "Hartree–Fock": 68.1, "MP2": 66.74, "CCSD(T)": 67.21, "ZBL": 72.74, "Kr–C": 70.69, "Molière": 96.89}, {"distance_Å": 1.2, "r²SCAN": 43.35, "LDA": 42.46, "PBE0": 43.78, "ωB97M-V": 44.1, "Hartree–Fock": 44.57, "MP2": 43.47, "CCSD(T)": 43.9, "ZBL": 50.15, "Kr–C": 48.1, "Molière": 65.29}, {"distance_Å": 1.3, "r²SCAN": 28.87, "LDA": 28.21, "PBE0": 29.33, "ωB97M-V": 29.61, "Hartree–Fock": 30.01, "MP2": 29.02, "CCSD(T)": 29.41, "ZBL": 35.14, "Kr–C": 33.09, "Molière": 44.3}, {"distance_Å": 1.4, "r²SCAN": 19.62, "LDA": 18.97, "PBE0": 20.08, "ωB97M-V": 20.31, "Hartree–Fock": 20.72, "MP2": 19.79, "CCSD(T)": 20.18, "ZBL": 24.99, "Kr–C": 22.96, "Molière": 30.24}, {"distance_Å": 1.5, "r²SCAN": 13.52, "LDA": 12.79, "PBE0": 13.97, "ωB97M-V": 14.02, "Hartree–Fock": 14.61, "MP2": 13.67, "CCSD(T)": 13.95, "ZBL": 18.01, "Kr–C": 16.04, "Molière": 20.75}, {"distance_Å": 1.6, "r²SCAN": 9.342, "LDA": 8.595, "PBE0": 9.673, "ωB97M-V": 9.733, "Hartree–Fock": 10.47, "MP2": 9.499, "CCSD(T)": 9.688, "ZBL": 13.15, "Kr–C": 11.27, "Molière": 14.3}, {"distance_Å": 1.8, "r²SCAN": 4.25, "LDA": 3.636, "PBE0": 4.538, "ωB97M-V": 4.62, "Hartree–Fock": 5.573, "MP2": 4.313, "CCSD(T)": 4.59, "ZBL": 7.243, "Kr–C": 5.646, "Molière": 6.87}, {"distance_Å": 2.0, "r²SCAN": 1.687, "LDA": 1.189, "PBE0": 1.926, "ωB97M-V": 2.03, "Hartree–Fock": 3.02, "MP2": 1.784, "CCSD(T)": 2.01, "ZBL": 4.149, "Kr–C": 2.868, "Molière": 3.341}, {"distance_Å": 2.2, "r²SCAN": 0.412, "LDA": 0.012, "PBE0": 0.605, "ωB97M-V": 0.726, "Hartree–Fock": 1.514, "MP2": 0.552, "CCSD(T)": 0.718, "ZBL": 2.453, "Kr–C": 1.473, "Molière": 1.642}, {"distance_Å": 2.4, "r²SCAN": -0.179, "LDA": -0.503, "PBE0": -0.026, "ωB97M-V": 0.102, "Hartree–Fock": 0.729, "MP2": -0.008, "CCSD(T)": 0.107, "ZBL": 1.488, "Kr–C": 0.763, "Molière": 0.813}, {"distance_Å": 2.6, "r²SCAN": -0.408, "LDA": -0.675, "PBE0": -0.291, "ωB97M-V": -0.165, "Hartree–Fock": 0.345, "MP2": -0.22, "CCSD(T)": -0.148, "ZBL": 0.921, "Kr–C": 0.398, "Molière": 0.406}], "closest_approach": {"about": "The turning point of a head-on collision with that energy in the centre-of-mass frame, by interpolating each method's energies.", "values": [{"energy_eV": 1, "distance_Å": {"r²SCAN": 2.089, "LDA": 2.024, "PBE0": 2.124, "ωB97M-V": 2.144, "Hartree–Fock": 2.314, "MP2": 2.109, "CCSD(T)": 2.142, "ZBL": 2.565, "Kr–C": 2.317, "Molière": 2.341}, "formulas'_errors_in_%_of_r²SCAN's_distance": {"ZBL": 22.8, "Kr–C": 10.9, "Molière": 12.0}, "of_the_methods_but_Hartree–Fock": {"spread_in_%_of_r²SCAN's_distance": 5.8, "against_ZBL": "all stop the atoms closer together"}}, {"energy_eV": 3, "distance_Å": {"r²SCAN": 1.881, "LDA": 1.84, "PBE0": 1.901, "ωB97M-V": 1.909, "Hartree–Fock": 2.002, "MP2": 1.886, "CCSD(T)": 1.907, "ZBL": 2.122, "Kr–C": 1.987, "Molière": 2.03}, "formulas'_errors_in_%_of_r²SCAN's_distance": {"ZBL": 12.8, "Kr–C": 5.6, "Molière": 7.9}, "of_the_methods_but_Hartree–Fock": {"spread_in_%_of_r²SCAN's_distance": 3.7, "against_ZBL": "all stop the atoms closer together"}}, {"energy_eV": 10, "distance_Å": {"r²SCAN": 1.582, "LDA": 1.562, "PBE0": 1.591, "ωB97M-V": 1.593, "Hartree–Fock": 1.614, "MP2": 1.586, "CCSD(T)": 1.591, "ZBL": 1.69, "Kr–C": 1.634, "Molière": 1.697}, "formulas'_errors_in_%_of_r²SCAN's_distance": {"ZBL": 6.8, "Kr–C": 3.3, "Molière": 7.3}, "of_the_methods_but_Hartree–Fock": {"spread_in_%_of_r²SCAN's_distance": 1.9, "against_ZBL": "all stop the atoms closer together"}}, {"energy_eV": 30, "distance_Å": {"r²SCAN": 1.29, "LDA": 1.285, "PBE0": 1.294, "ωB97M-V": 1.297, "Hartree–Fock": 1.3, "MP2": 1.292, "CCSD(T)": 1.295, "ZBL": 1.346, "Kr–C": 1.327, "Molière": 1.402}, "formulas'_errors_in_%_of_r²SCAN's_distance": {"ZBL": 4.3, "Kr–C": 2.8, "Molière": 8.7}, "of_the_methods_but_Hartree–Fock": {"spread_in_%_of_r²SCAN's_distance": 0.9, "against_ZBL": "all stop the atoms closer together"}}, {"energy_eV": 100, "distance_Å": {"r²SCAN": 1.01, "LDA": 1.007, "PBE0": 1.011, "ωB97M-V": 1.012, "Hartree–Fock": 1.014, "MP2": 1.011, "CCSD(T)": 1.012, "ZBL": 1.018, "Kr–C": 1.013, "Molière": 1.092}, "formulas'_errors_in_%_of_r²SCAN's_distance": {"ZBL": 0.7, "Kr–C": 0.2, "Molière": 8.1}, "of_the_methods_but_Hartree–Fock": {"spread_in_%_of_r²SCAN's_distance": 0.5, "against_ZBL": "all stop the atoms closer together"}}, {"energy_eV": 300, "distance_Å": {"r²SCAN": 0.774, "LDA": 0.772, "PBE0": 0.774, "ωB97M-V": 0.775, "Hartree–Fock": 0.777, "MP2": 0.775, "CCSD(T)": 0.775, "ZBL": 0.76, "Kr–C": 0.758, "Molière": 0.826}, "formulas'_errors_in_%_of_r²SCAN's_distance": {"ZBL": -1.9, "Kr–C": -2.1, "Molière": 6.7}, "of_the_methods_but_Hartree–Fock": {"spread_in_%_of_r²SCAN's_distance": 0.5, "against_ZBL": "all stop the atoms farther apart"}}, {"energy_eV": 1000, "distance_Å": {"r²SCAN": 0.528, "LDA": 0.527, "PBE0": 0.528, "ωB97M-V": 0.528, "Hartree–Fock": 0.529, "MP2": 0.528, "CCSD(T)": 0.529, "ZBL": 0.523, "Kr–C": 0.524, "Molière": 0.562}, "formulas'_errors_in_%_of_r²SCAN's_distance": {"ZBL": -0.9, "Kr–C": -0.8, "Molière": 6.4}, "of_the_methods_but_Hartree–Fock": {"spread_in_%_of_r²SCAN's_distance": 0.2, "against_ZBL": "all stop the atoms farther apart"}}, {"energy_eV": 3000, "distance_Å": {"r²SCAN": 0.3574, "LDA": 0.3568, "PBE0": 0.3573, "ωB97M-V": 0.3574, "Hartree–Fock": 0.3578, "MP2": 0.3575, "CCSD(T)": 0.3576, "ZBL": 0.3523, "Kr–C": 0.3524, "Molière": 0.3626}, "formulas'_errors_in_%_of_r²SCAN's_distance": {"ZBL": -1.4, "Kr–C": -1.4, "Molière": 1.4}, "of_the_methods_but_Hartree–Fock": {"spread_in_%_of_r²SCAN's_distance": 0.2, "against_ZBL": "all stop the atoms farther apart"}}]}, "momentum_transfer_cross_section": {"about": "The classical scattering integral of 1 − cos θ over the impact area, at that energy in the centre-of-mass frame, by our own quadrature. A calculated curve counts only where it's positive, so the pair's attraction is left out. The nuclear stopping is the energy that the moving atom loses to one at rest, integrated over the impact area, and so is that area times half its loss in a head-on collision. It's for the elements' mean masses, and leaves out electronic stopping.", "values": [{"energy_eV": 100, "area_Å²": {"r²SCAN": 3.72, "LDA": 3.7, "PBE0": 3.73, "ωB97M-V": 3.74, "Hartree–Fock": 3.74, "MP2": 3.73, "CCSD(T)": 3.73, "ZBL": 3.87, "Kr–C": 3.82, "Molière": 4.39}, "formulas'_errors_in_%_of_r²SCAN's_area": {"ZBL": 3.9, "Kr–C": 2.7, "Molière": 17.8}, "nuclear_stopping": {"Al on Cd": {"energy_in_the_laboratory_eV": 124, "eV_Å²": {"r²SCAN": 144.0, "ZBL": 150.0}}, "Cd on Al": {"energy_in_the_laboratory_eV": 517, "eV_Å²": {"r²SCAN": 601.0, "ZBL": 624.0}}}}, {"energy_eV": 300, "area_Å²": {"r²SCAN": 2.28, "LDA": 2.27, "PBE0": 2.28, "ωB97M-V": 2.29, "Hartree–Fock": 2.3, "MP2": 2.29, "CCSD(T)": 2.29, "ZBL": 2.23, "Kr–C": 2.22, "Molière": 2.62}, "formulas'_errors_in_%_of_r²SCAN's_area": {"ZBL": -2.5, "Kr–C": -2.9, "Molière": 14.7}, "nuclear_stopping": {"Al on Cd": {"energy_in_the_laboratory_eV": 372, "eV_Å²": {"r²SCAN": 265.0, "ZBL": 259.0}}, "Cd on Al": {"energy_in_the_laboratory_eV": 1550, "eV_Å²": {"r²SCAN": 1110.0, "ZBL": 1080.0}}}}, {"energy_eV": 1000, "area_Å²": {"r²SCAN": 1.14, "LDA": 1.13, "PBE0": 1.14, "ωB97M-V": 1.14, "Hartree–Fock": 1.14, "MP2": 1.14, "CCSD(T)": 1.14, "ZBL": 1.11, "Kr–C": 1.11, "Molière": 1.3}, "formulas'_errors_in_%_of_r²SCAN's_area": {"ZBL": -2.7, "Kr–C": -2.6, "Molière": 14.5}, "nuclear_stopping": {"Al on Cd": {"energy_in_the_laboratory_eV": 1240, "eV_Å²": {"r²SCAN": 440.0, "ZBL": 428.0}}, "Cd on Al": {"energy_in_the_laboratory_eV": 5166, "eV_Å²": {"r²SCAN": 1830.0, "ZBL": 1780.0}}}}, {"energy_eV": 3000, "area_Å²": {"r²SCAN": 0.543, "LDA": 0.541, "PBE0": 0.543, "ωB97M-V": 0.543, "Hartree–Fock": 0.544, "MP2": 0.543, "CCSD(T)": 0.543, "ZBL": 0.527, "Kr–C": 0.529, "Molière": 0.587}, "formulas'_errors_in_%_of_r²SCAN's_area": {"ZBL": -2.9, "Kr–C": -2.6, "Molière": 8.0}, "nuclear_stopping": {"Al on Cd": {"energy_in_the_laboratory_eV": 3720, "eV_Å²": {"r²SCAN": 631.0, "ZBL": 613.0}}, "Cd on Al": {"energy_in_the_laboratory_eV": 15499, "eV_Å²": {"r²SCAN": 2630.0, "ZBL": 2550.0}}}}]}, "electronic_states": {"about": "In r²SCAN. The screening is the energy as a share of the bare nuclei's repulsion. The spin is the excess of electrons with one spin over those with the other, or 2S. Where S² is well over S(S + 1), the determinant mixes several spin states, and its spin needn't be the true ground state's. Other methods' spins are given where their lowest configuration's differs. A dipole is positive if the second atom's end is. The next configuration's energy is over the lowest's, and is given only where one that was run lies within 1 eV. It has to differ in its numbers of σ, π, δ or φ electrons, or of doubly filled orbitals.", "values": [{"distance_Å": 0.2, "screening": 0.248, "electrons": "24 σ, 28 π, 9 δ", "spin": 1, "S²": 0.75, "highest_filled_level_eV": -4.04, "dipole_D": -0.63, "starts_tried": 7}, {"distance_Å": 0.25, "screening": 0.19, "electrons": "24 σ, 28 π, 9 δ", "spin": 1, "S²": 0.75, "highest_filled_level_eV": -4.89, "dipole_D": -1.6, "starts_tried": 9}, {"distance_Å": 0.3, "screening": 0.151, "electrons": "25 σ, 28 π, 8 δ", "spin": 1, "S²": 0.75, "highest_filled_level_eV": -5.35, "dipole_D": -0.26, "next_configuration_eV": 0.47, "starts_tried": 8}, {"distance_Å": 0.35, "screening": 0.123, "electrons": "25 σ, 28 π, 8 δ", "spin": 1, "S²": 0.76, "highest_filled_level_eV": -7.12, "dipole_D": -0.16, "next_configuration_eV": 0.78, "starts_tried": 7}, {"distance_Å": 0.4, "screening": 0.0998, "electrons": "25 σ, 28 π, 8 δ", "spin": 1, "S²": 0.76, "highest_filled_level_eV": -6.73, "dipole_D": 0.09, "next_configuration_eV": 0.71, "starts_tried": 6}, {"distance_Å": 0.45, "screening": 0.0806, "electrons": "25 σ, 28 π, 8 δ", "spin": 1, "S²": 0.76, "highest_filled_level_eV": -6.71, "dipole_D": 0.42, "starts_tried": 6}, {"distance_Å": 0.5, "screening": 0.0657, "electrons": "25 σ, 28 π, 8 δ", "spin": 1, "S²": 0.76, "highest_filled_level_eV": -6.22, "dipole_D": 1.08, "starts_tried": 6}, {"distance_Å": 0.6, "screening": 0.0452, "electrons": "25 σ, 28 π, 8 δ", "spin": 1, "S²": 0.76, "highest_filled_level_eV": -6.07, "dipole_D": 2.14, "starts_tried": 6}, {"distance_Å": 0.7, "screening": 0.0325, "electrons": "25 σ, 28 π, 8 δ", "spin": 1, "S²": 0.76, "highest_filled_level_eV": -6.46, "dipole_D": 2.39, "starts_tried": 7}, {"distance_Å": 0.8, "screening": 0.0238, "electrons": "26 σ, 27 π, 8 δ", "spin": 3, "S²": 3.76, "highest_filled_level_eV": -5.49, "dipole_D": 0.47, "next_configuration_eV": 0.35, "starts_tried": 13}, {"distance_Å": 0.9, "screening": 0.0168, "electrons": "27 σ, 26 π, 8 δ", "spin": 3, "S²": 3.76, "highest_filled_level_eV": -5.68, "dipole_D": 0.75, "starts_tried": 13}, {"distance_Å": 1.0, "screening": 0.0117, "electrons": "27 σ, 26 π, 8 δ", "spin": 3, "S²": 3.75, "highest_filled_level_eV": -5.65, "dipole_D": 0.05, "starts_tried": 13}, {"distance_Å": 1.1, "screening": 0.00816, "electrons": "27 σ, 26 π, 8 δ", "spin": 3, "S²": 3.76, "highest_filled_level_eV": -5.33, "dipole_D": -0.04, "starts_tried": 11}, {"distance_Å": 1.2, "screening": 0.00579, "electrons": "27 σ, 26 π, 8 δ", "spin": 3, "S²": 3.76, "highest_filled_level_eV": -5.09, "dipole_D": -0.04, "next_configuration_eV": 0.74, "starts_tried": 11}, {"distance_Å": 1.3, "screening": 0.00418, "electrons": "27 σ, 26 π, 8 δ", "spin": 3, "S²": 3.76, "highest_filled_level_eV": -4.93, "dipole_D": -0.01, "next_configuration_eV": 0.49, "starts_tried": 12}, {"distance_Å": 1.4, "screening": 0.00306, "electrons": "27 σ, 26 π, 8 δ", "spin": 3, "S²": 3.76, "highest_filled_level_eV": -4.8, "dipole_D": 0.05, "spin_in_other_methods": {"LDA": 1, "ωB97M-V": 1}, "next_configuration_eV": 0.29, "starts_tried": 13}, {"distance_Å": 1.5, "screening": 0.00226, "electrons": "27 σ, 26 π, 8 δ", "spin": 3, "S²": 3.76, "highest_filled_level_eV": -4.68, "dipole_D": 0.15, "spin_in_other_methods": {"LDA": 1, "PBE0": 1, "ωB97M-V": 1, "MP2": 1, "CCSD(T)": 1}, "next_configuration_eV": 0.1, "starts_tried": 14}, {"distance_Å": 1.6, "screening": 0.00166, "electrons": "28 σ, 25 π, 8 δ", "spin": 1, "S²": 0.76, "highest_filled_level_eV": -4.53, "dipole_D": 0.19, "spin_in_other_methods": {"Hartree–Fock": 3}, "next_configuration_eV": 0.07, "starts_tried": 13}, {"distance_Å": 1.8, "screening": 0.000851, "electrons": "28 σ, 25 π, 8 δ", "spin": 1, "S²": 0.76, "highest_filled_level_eV": -4.3, "dipole_D": 0.46, "spin_in_other_methods": {"Hartree–Fock": 3}, "next_configuration_eV": 0.41, "starts_tried": 12}, {"distance_Å": 2.0, "screening": 0.000376, "electrons": "28 σ, 25 π, 8 δ", "spin": 1, "S²": 0.76, "highest_filled_level_eV": -4.1, "dipole_D": 0.64, "next_configuration_eV": 0.74, "starts_tried": 12}, {"distance_Å": 2.2, "screening": 0.000101, "electrons": "28 σ, 25 π, 8 δ", "spin": 1, "S²": 0.76, "highest_filled_level_eV": -3.91, "dipole_D": 0.75, "starts_tried": 12}, {"distance_Å": 2.4, "screening": -4.79e-05, "electrons": "28 σ, 25 π, 8 δ", "spin": 1, "S²": 0.76, "highest_filled_level_eV": -3.74, "dipole_D": 0.78, "next_configuration_eV": 0.83, "starts_tried": 12}, {"distance_Å": 2.6, "screening": -0.000118, "electrons": "28 σ, 25 π, 8 δ", "spin": 1, "S²": 0.76, "highest_filled_level_eV": -3.61, "dipole_D": 0.78, "next_configuration_eV": 0.6, "starts_tried": 12}]}, "convergence_with_the_basis": [{"distance_Å": 0.35, "r²SCAN_eV": {"double_zeta": 3194.2, "triple_zeta": 3158.6, "quadruple_zeta": 3155.0}, "triple_over_quadruple_in_%": 0.1}, {"distance_Å": 0.8, "r²SCAN_eV": {"double_zeta": 270.5, "triple_zeta": 267.5, "quadruple_zeta": 267.1}, "triple_over_quadruple_in_%": 0.2}, {"distance_Å": 1.3, "r²SCAN_eV": {"double_zeta": 29.3, "triple_zeta": 28.87, "quadruple_zeta": 28.82}, "triple_over_quadruple_in_%": 0.2}, {"distance_Å": 1.8, "r²SCAN_eV": {"double_zeta": 4.409, "triple_zeta": 4.25, "quadruple_zeta": 4.237}, "triple_over_quadruple_in_%": 0.3}], "against_VASP": {"about": "How close VASP's PAW files can come. These are other runs than those above: r²SCAN without spin and with Fermi smearing of 0.3 eV, for the pair and its atoms, so that both codes treat spin and occupations alike. The values are free energies. VASP had its PBE-made files, a cubic box of 11 Å and the stated cutoff. Its error is against PySCF with all electrons, and includes those of its frozen cores, its overlapping spheres, its cutoff and its box, and that of PySCF's basis. The box's reached 3.5% in tests with Cs, at 3 eV. VASP's error is given as a percentage only where the all-electron repulsion is over 3 eV. A null is a run that didn't converge or finish, as VASP's may not where its spheres overlap far.", "values": [{"distance_Å": 0.8, "all_electrons_eV": 267.9, "VASP_eV": {"Al and Cd at 400 eV": 75.78, "Al_sv_GW and Cd_sv_GW at 900 eV": null}, "error_in_%": {"Al and Cd at 400 eV": -71.7}}, {"distance_Å": 0.9, "all_electrons_eV": 168.8, "VASP_eV": {"Al and Cd at 400 eV": 57.09, "Al_sv_GW and Cd_sv_GW at 900 eV": null}, "error_in_%": {"Al and Cd at 400 eV": -66.2}}, {"distance_Å": 1.0, "all_electrons_eV": 105.7, "VASP_eV": {"Al and Cd at 400 eV": 45.68, "Al_sv_GW and Cd_sv_GW at 900 eV": 38.05}, "error_in_%": {"Al and Cd at 400 eV": -56.8, "Al_sv_GW and Cd_sv_GW at 900 eV": -64.0}}, {"distance_Å": 1.1, "all_electrons_eV": 67.28, "VASP_eV": {"Al and Cd at 400 eV": 37.48, "Al_sv_GW and Cd_sv_GW at 900 eV": 40.33}, "error_in_%": {"Al and Cd at 400 eV": -44.3, "Al_sv_GW and Cd_sv_GW at 900 eV": -40.1}}, {"distance_Å": 1.2, "all_electrons_eV": 43.84, "VASP_eV": {"Al and Cd at 400 eV": 30.39, "Al_sv_GW and Cd_sv_GW at 900 eV": 37.09}, "error_in_%": {"Al and Cd at 400 eV": -30.7, "Al_sv_GW and Cd_sv_GW at 900 eV": -15.4}}, {"distance_Å": 1.3, "all_electrons_eV": 29.21, "VASP_eV": {"Al and Cd at 400 eV": 23.84, "Al_sv_GW and Cd_sv_GW at 900 eV": 28.67}, "error_in_%": {"Al and Cd at 400 eV": -18.4, "Al_sv_GW and Cd_sv_GW at 900 eV": -1.8}}, {"distance_Å": 1.4, "all_electrons_eV": 19.8, "VASP_eV": {"Al and Cd at 400 eV": 17.98, "Al_sv_GW and Cd_sv_GW at 900 eV": 20.08}, "error_in_%": {"Al and Cd at 400 eV": -9.2, "Al_sv_GW and Cd_sv_GW at 900 eV": 1.4}}, {"distance_Å": 1.5, "all_electrons_eV": 13.55, "VASP_eV": {"Al and Cd at 400 eV": 13.09, "Al_sv_GW and Cd_sv_GW at 900 eV": 13.75}, "error_in_%": {"Al and Cd at 400 eV": -3.4, "Al_sv_GW and Cd_sv_GW at 900 eV": 1.5}}, {"distance_Å": 1.6, "all_electrons_eV": 9.291, "VASP_eV": {"Al and Cd at 400 eV": 9.258, "Al_sv_GW and Cd_sv_GW at 900 eV": 9.387}, "error_in_%": {"Al and Cd at 400 eV": -0.4, "Al_sv_GW and Cd_sv_GW at 900 eV": 1.0}}, {"distance_Å": 1.8, "all_electrons_eV": 4.23, "VASP_eV": {"Al and Cd at 400 eV": 4.28, "Al_sv_GW and Cd_sv_GW at 900 eV": 4.235}, "error_in_%": {"Al and Cd at 400 eV": 1.2, "Al_sv_GW and Cd_sv_GW at 900 eV": 0.1}}, {"distance_Å": 2.0, "all_electrons_eV": 1.683, "VASP_eV": {"Al and Cd at 400 eV": 1.7, "Al_sv_GW and Cd_sv_GW at 900 eV": 1.671}}]}, "run_times": ["a free atom's levels in PySCF, in r²SCAN and then Hartree–Fock, to choose its frozen core, 2 runs (1 atoms): 2 to 3 s each on 16 vCPUs (AMD EPYC).", "all-electron runs of a free atom in PySCF: a search of its configurations in r²SCAN, and then LDA, PBE0, ωB97M-V, Hartree–Fock, MP2 and CCSD(T), 2 runs (1 atoms): 10 to 22 s each on 16 vCPUs (AMD EPYC).", "all-electron runs of the pair at each distance in PySCF: a search of its configurations in r²SCAN, and then LDA, PBE0, ωB97M-V, Hartree–Fock, MP2 and CCSD(T) (2 atoms): 2,712 s on 32 vCPUs (Intel Xeon).", "a search of the pair's configurations, in all-electron Hartree–Fock in PySCF (2 atoms): 516 s on 16 vCPUs (AMD EPYC).", "all-electron r²SCAN single points without spin in PySCF, of the pair and its atoms (2 atoms): 68 s on 16 vCPUs (AMD EPYC)."]}